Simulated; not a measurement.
{"formula": "Cu2ZrIn", "space_group": "Fm-3m", "property": "surface energy and work function", "of": {"face": "(1 0 0)", "terminations": ["2 Cu, with ZrIn at 1.60 Å beneath it as cut", "ZrIn, with 2 Cu at 1.60 Å beneath it as cut"]}, "method": {"name": "r²SCAN on a slab", "program": "dft", "known_error": "In our r²SCAN tests, work functions were 0.2 eV too low on average and up to 0.7 (37 faces of 16 crystals), and five elements' mean surface energies within 21% of measurement; compounds' are untested."}, "notes": ["The surface stress is rough: in our test on one face of a metal, it went from 0.8 to 1.9 N/m with the mesh and the thickness.", "The cut breaks 19.6 Cu–In (2.77 Å), 19.6 Cu–Zr (2.77 Å), 9.8 Cu–Cu (3.19 Å) and 9.8 Zr–In (3.19 Å) bonds per nm², for the two new faces together.", "The slab's two sides differ, so its energy and stress are their means, and any pair of numbers is in the order of the terminations.", "The slab is bare and stoichiometric. A learned potential (PET-OMat) chose its cut and starting positions, from which r²SCAN relaxed it, with its middle held. A reconstruction may have been missed, and no other thickness was tried."], "values": {"mean_surface_energy_J_per_m2": 1.74, "work_function_eV": [4.46, 3.96], "mean_tensile_surface_stress_averaged_over_directions_N_per_m": 2.6, "outer_atoms_move_out_from_slab_middle_A": [{"Cu": -0.08}, {"Zr": -0.07, "In": 0.13}]}, "structure": {"cell": {"a": 6.386}, "sites": [["Cu", "8c", 0.25, 0.25, 0.25], ["Zr", "4a", 0, 0, 0], ["In", "4b", 0.5, 0.5, 0.5]], "relaxed_in": "r²SCAN", "starting_structure": "a measured one from the Crystallography Open Database", "slab": {"atoms": 20, "thickness_A": 16.0, "surface_cell": {"a": 4.52, "b": 4.52, "gamma": 90.0}}}, "ground_state": {"method": "r²SCAN", "program": "dft", "energy_above_hull_meV_per_atom": 0, "magnetic_order": "none"}, "notes_on_the_results": {"notes": ["Another cut of this face gives 1.75 J/m²."]}, "run_times": {"this_property": ["The learned potential PET-OMat, first guess at the structure, which DFT may not use (4 atoms): 9 s on 4 vCPUs (Intel Xeon).", "The learned potential PET-OMat, screening and relaxations of candidate slabs, 3 runs (at most 112 atoms): from 28 s (1 face) to 74 s (8 faces) on 16 vCPUs (AMD EPYC), summing to 2.2 min.", "r²SCAN relaxation in a fixed cell, 6 runs (cell with vacuum): from 18 s (16 atoms, 64 k-points, 4 steps) to 73 s (40 atoms, 32 k-points, 5 steps) on 16 vCPUs (AMD EPYC), summing to 3.3 min.", "r²SCAN single point, 4 runs (cell with vacuum): from 21 s (20 atoms, 144 k-points) to 64 s (40 atoms, 72 k-points) on 16 vCPUs (AMD EPYC), summing to 2.8 min.", "r²SCAN single point, 7 runs: from 31 s (4 atoms, 2,592 k-points) to 1.8 min (8 atoms, 1,512 k-points) on 4 vCPUs (AMD EPYC), summing to 7.0 min.", "Together these used 2.7 vCPU-hours.", "These runs were for 6 cuts of its faces together."]}}